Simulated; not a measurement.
{"formula": "Ba2MoO4", "space_group": "I4/mmm", "property": "magnetic ground state among collinear orders", "method": {"name": "r²SCAN", "program": "dft", "known_error": "On oxides and halides that come out as metals without a U in our tests, it told rightly whether a magnet has a net moment or is an antiferromagnet in 25 of 44, and gave moments to 32 of 38 that have no magnetic order. Its competing phases and elements may have used any of our builds. Put on one zero, their energies agreed within 0.13 meV per atom in nine of ten, but about one magnetic run in fifty ended in another state."}, "notes": ["The moments are spins alone, and a site's is that within a sphere whose radius is about 0.4 of its atom's shortest bond. That holds only a third to three quarters of a 4d or 5d ion's spin.", "A label such as O1 counts that element's sites, in the structure's order.", "Without a U, r²SCAN can turn an insulating oxide or halide with moments into a metal.", "r²SCAN can give a metal moments that are too large, or that the real one lacks, and can choose the wrong order."], "caution": "Some of these results are doubtful; see the notes after them.", "structure": {"cell": {"a": 4.027, "c": 13.547}, "sites": [["Ba", "4e", 0, 0, 0.3526], ["Mo", "2a", 0, 0, 0], ["O", "4c", 0, 0.5, 0], ["O", "4e", 0, 0, 0.1543]], "relaxed_in": "r²SCAN", "starting_structure": "a calculated one, made by putting other elements into a structure from the Materials Project or the Crystallography Open Database and relaxing it with the learned potential PET-OMat"}, "values": {"magnetic_order": "antiferromagnetic", "kind_of_order_is_decided_in_this_method": true, "net_moment_μB_per_formula_unit": 0.0, "site_moments_μB": {"Mo": [0.91, -0.91], "O1": [0.04, -0.04, 0.0], "O2": [0.05, -0.05]}, "list_of_orders": [{"order": "the ground state's order (spins opposed in half of the Mo–Mo pairs at 4.04 Å and half at 7.32 Å)", "energy_meV_per_magnetic_atom": -34}, {"order": "spins opposed in none of the Mo–Mo pairs at 4.04 Å and all at 7.32 Å", "energy_meV_per_magnetic_atom": -3.7}, {"order": "parallel spins", "energy_meV_per_magnetic_atom": 0}, {"order": "spins opposed in all of the Mo–Mo pairs at 4.04 Å and half at 7.32 Å", "energy_meV_per_magnetic_atom": 83}]}, "ground_state": {"method": "r²SCAN", "program": "dft", "energy_above_hull_meV_per_atom": 0}, "notes_on_the_results": {"notes": ["By their coarse meshes of k-points, the list's energies can be several meV off.", "Spins are opposed in half of the Mo–Mo pairs at 4.03 Å and in all at 5.69 Å. The spins form alternating (101) layers, 3.9 Å apart. The pairs that O bridges at over 140° are Mo–O–Mo at 4.03 Å (180°), half opposed.", "This is the lowest state found from five collinear starts. The list's distances and energies, per Mo, are from rougher runs with fewer k-points, on the structure relaxed from parallel spins. With the two compared states relaxed and with the full k-points, this state lies 59 meV per Mo below parallel spins. The list leaves out the state without moments, which lies at +212.", "In its magnetic order, a distortion strains the crystal by up to 1.3%, which is averaged out in the structure that is given. Before that averaging, Mo has 6 O (2 at 1.99, 2 at 2.04 and 2 at 2.09 Å)."]}}